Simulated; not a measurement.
{"property": "binding energies and charge levels of a defect pair", "host": "bulk 2H-WS₂", "formula": "WS2", "space_group": "P6_3/mmc", "defect": "Cl on a site of S next to N on a site of S", "symbol": "Cl_S–N_S", "method": "The defects' values and the gaps are calculated by DFT, and not measured. The main ones are the hybrid HSE06's, with r²SCAN's beside them where those were obtained. The program is the DFT code, a plane-wave PAW code, at 420 eV, with one mean-value k-point in each supercell. In every functional the cell is held at the measured lattice, and the host's sites and the distances between them are r²SCAN's. At each charge r²SCAN relaxed many starts in the small cell (sites, bonds made or broken, spins and random moves), and the best of those in the main cell. HSE06 then relaxed the best few at the charges that might be stable, with further starts where a carrier might settle on one atom. Charged cells have Kumagai and Oba's correction (Phys. Rev. B 89, 195205), by our own code, with the static permittivity. Band edges are the perfect crystal's in the same functional, a hybrid's from a coarse mesh plus r²SCAN's change to a fine one, and they aren't shifted to the measured gap. As a check of the size, r²SCAN's lowest structures were relaxed again in the large cell. There is no spin–orbit coupling, dispersion term or vibrational energy. Each run's spin is collinear and fixed. Open shells with no net spin were tried only on dangling bonds in a covalent crystal, or where some moments had turned over by themselves. Holes on separate anions were mostly tried only with parallel spins, so their net spin is undecided.", "known_error": "Against 60 measured levels of pairs, most of them in Si and none a deep one in an oxide, this method's HSE06 missed by 0.09 eV on average and by at most 0.42, so close levels or spins may be in the wrong order, and 14 of the 60 came out metastable or at or beyond a band's edge. Against 18 measured binding energies HSE06 missed by 0.21 eV on average and by at most 0.74, nearly always binding too strongly. Other functionals' values weren't checked against measurements. Levels in wide-gap oxides and nitrides are probably less sure, since they move with the share of exact exchange. The large cell moved about 95% of r²SCAN's levels and bindings by 0.09 eV or less, though it tends to move a layered host's further. Searching 61 defects again, with three times the random moves, found a lower state in HSE06 for 5 of them, by 0.2 to 0.5 eV, and at 7 of 183 stable charges.", "definitions": "The two parts are nearest neighbours of their kinds of site, and an interstitial lies beside its partner or on an atom beside it. A binding energy is the separate parts' energy less the pair's, so it's positive where they attract. At a fixed charge the parts share it in the cheapest way that their counted states allow, which may leave a hole (h⁺) or an electron (e⁻) to the crystal. At a given Fermi level each has its own stable charge, and electrons come and go at that level. A neutral defect is the lowest of its neutral state and its charged ones with their carriers given to the crystal, at the band's edge or self-trapped. Each charge has the lowest sites, shape and spin that were found for it, so a level may join states on unlike sites. Levels are thermodynamic. Stable charges, structures and unlabelled values are HSE06's. A level at or just beyond an edge is of a localised state, and may lie inside the real gap, above all where HSE06's is too narrow. Another functional's values are for the same charges, from its own valence band, and may lie outside its own gap. They're left out where no such state was obtained in it, or its lowest isn't counted. A state isn't counted if a carrier has over 30% of its weight spread on the far half of the atoms, so shallow, hydrogen-like levels are missing, and such a donor or acceptor shows as charged across the gap. Nor is one in which the host breaks down at an extreme charge, by joining its anions with more holes than the parts bring or by further atoms leaving their sites, though most that have a milder charge's shape do count, as do most pairs with v_O at +2. Such states weren't searched in full. A state's energy is its cell's less the perfect cell's, with its electrons exchanged at the valence band's top and no reservoir for its atoms. Its nearest atoms are in Å from its middle. An atom's moment is the spin in its share of the cell, which can be a neighbour's dangling bond's. A small v is a vacancy.", "notes_with_values_in_HSE06_unless_they_name_another_method": [], "band_gap_eV": {"HSE06": 1.51, "r2SCAN": 1.09}, "binding_energies": {"at_fixed_charge": [{"reaction": "Cl_S(+1) + N_S(-1) → Cl_S–N_S(0)", "binding_eV": {"HSE06": 0.78, "r2SCAN": 0.76, "r2SCAN_in_the_large_cell": 0.73}}], "by_fermi_level_in_HSE06": [{"fermi_level": "the valence band's top", "reaction": "Cl_S(+1) + N_S(0) + e⁻ → Cl_S–N_S(0)", "binding_eV": {"HSE06": 0.56}}, {"fermi_level": "mid-gap", "reaction": "Cl_S(+1) + N_S(-1) → Cl_S–N_S(0)", "binding_eV": {"HSE06": 0.78}}, {"fermi_level": "the conduction band's bottom", "reaction": "Cl_S(0) + N_S(-1) → Cl_S–N_S(0) + e⁻", "binding_eV": {"HSE06": 0.38}}], "between_neutral_defects_in_HSE06": {"binding_eV": {"HSE06": 1.67}, "with_their_carriers_in_the_crystal": []}, "further_apart_in_r2SCAN": {"charge": 0, "about": "Some pairings beyond nearest neighbours, on the nearest pair's kinds of site, each relaxed once at its spin, with no search. A negative energy means that it's bound more strongly.", "pairings": [{"sites_apart_Å": 4.44, "energy_above_the_nearest_pair_eV": {"r2SCAN": 0.28}}, {"sites_apart_Å": 4.44, "energy_above_the_nearest_pair_eV": {"r2SCAN": 0.29}}, {"sites_apart_Å": 4.74, "energy_above_the_nearest_pair_eV": {"r2SCAN": 0.56}}]}}, "stable_charges_in_HSE06": [0], "charge_transition_levels": [], "levels_at_or_just_beyond_an_edge_in_HSE06": [{"transition": "(0/-1)", "above_valence_band_eV": {"HSE06": 1.58}, "below_conduction_band_in_HSE06_eV": -0.07}], "parts_alone": {"Cl_S": {"stable_charges_in_HSE06": [1, 0], "charge_transition_levels": [{"transition": "(+1/0)", "above_valence_band_eV": {"HSE06": 1.12, "r2SCAN": 0.89, "r2SCAN_in_the_large_cell": 0.92}, "below_conduction_band_in_HSE06_eV": 0.39}], "levels_at_or_just_beyond_an_edge_in_HSE06": [{"transition": "(0/-1)", "above_valence_band_eV": {"HSE06": 1.56}, "below_conduction_band_in_HSE06_eV": -0.05}]}, "N_S": {"stable_charges_in_HSE06": [0, -1], "charge_transition_levels": [{"transition": "(0/-1)", "above_valence_band_eV": {"HSE06": 0.22, "r2SCAN": 0.11, "r2SCAN_in_the_large_cell": 0.11}, "below_conduction_band_in_HSE06_eV": 1.29}]}}, "states": [{"method": "HSE06", "charge": 0, "stable_for_fermi_levels_eV": [0.0, 1.51], "net_spin_μB": 0, "structure": "One Cl lies on a 3-fold site of S, with 3 W at 2.50 Å, 1 N at 2.74 Å and 6 S at 3.16 to 3.17 Å. One N lies 0.64 Å from a 3-fold site of S, with 3 W at 1.99 Å. Those two atoms are 2.74 Å apart.", "energy_eV": {"HSE06": 343.195}, "of_which_Kumagai_Oba_correction_eV": 0, "nearest_atoms": ["Cl 0.00 0.00 1.37", "N 0.00 0.00 -1.37", "W 1.52 -0.88 -0.41", "W -1.52 -0.88 -0.41", "W 0.00 1.75 -0.41", "S 3.09 -0.02 -1.99", "S 1.52 2.69 -1.99", "S -3.09 -0.02 -1.99", "S -1.57 -2.67 -1.99", "S 1.57 -2.67 -1.99", "S -1.53 2.69 -1.99", "S 1.56 2.74 1.11", "S 3.15 -0.01 1.11", "S -3.15 -0.01 1.11", "S -1.59 -2.73 1.11", "S -1.57 2.74 1.11", "S 1.59 -2.73 1.11", "S 1.57 -0.91 4.18", "S -0.01 1.82 4.18", "S -1.59 -0.91 4.18"], "next_state_found": {"method": "HSE06", "higher_by_eV": {"HSE06": 0.18}, "net_spin_μB": 0, "structure": "One N lies 0.55 Å from a 3-fold site of S, with 3 W at 1.99 to 2.03 Å. One Cl lies on a 3-fold site of S, with 3 W at 2.45 to 2.48 Å, 3 S at 3.11 to 3.13 Å and 1 N at 3.15 Å. Those two atoms are 3.15 Å apart."}}, {"method": "HSE06", "charge": -1, "stable_for_fermi_levels_eV": null, "net_spin_μB": 1, "structure": "One Cl lies 0.40 Å from a 3-fold site of S, with 3 W at 2.51 to 2.81 Å, 1 N at 2.84 Å and 6 S at 3.05 to 3.22 Å. One N lies 0.65 Å from a 3-fold site of S, with 3 W at 1.96 to 2.00 Å. Those two atoms are 2.84 Å apart. Its largest moments, in μB, are 0.53 on W, 0.11 on W, 0.11 on W and 0.10 on Cl.", "energy_eV": {"HSE06": 344.778}, "of_which_Kumagai_Oba_correction_eV": 0.199}, {"method": "HSE06", "charge": -2, "stable_for_fermi_levels_eV": null, "net_spin_μB": 0, "structure": "One N lies 0.55 Å from a 3-fold site of S, with 3 W at 2.02 Å. One Cl lies 0.60 Å from a 3-fold site of S, with 3 W at 2.48 to 3.12 Å and 4 S at 2.88 to 3.16 Å. Those two atoms are 3.51 Å apart.", "energy_eV": {"HSE06": 346.645}, "of_which_Kumagai_Oba_correction_eV": 0.557}, {"method": "HSE06", "charge": -3, "stable_for_fermi_levels_eV": null, "net_spin_μB": 1, "structure": "One N lies 0.56 Å from a 3-fold site of S, with 3 W at 2.02 Å. One Cl lies 0.65 Å from a 3-fold site of S, with 3 W at 2.51 to 3.14 Å and 4 S at 2.92 to 3.13 Å. Those two atoms are 3.43 Å apart. Its largest moments, in μB, are 0.30 on W, 0.12 on W and 0.11 on W.", "energy_eV": {"HSE06": 348.74}, "of_which_Kumagai_Oba_correction_eV": 1.225}, {"method": "HSE06", "charge": -4, "stable_for_fermi_levels_eV": null, "net_spin_μB": 0, "structure": "One Cl lies 0.68 Å from a 3-fold site of S, with 3 W at 2.52 to 3.20 Å and 6 S at 2.95 to 3.24 Å. One N lies 0.56 Å from a 3-fold site of S, with 3 W at 2.01 to 2.02 Å. Those two atoms are 3.40 Å apart.", "energy_eV": {"HSE06": 351.029}, "of_which_Kumagai_Oba_correction_eV": 2.118}], "search": {"charges_tried": [-4, -3, -2, -1, 0, 1, 2], "r2SCAN_relaxations_in_the_small_cell": 329, "r2SCAN_relaxations_in_the_main_cell": 30, "HSE06_relaxations": 14}, "host_crystal": {"lattice": "measured (Schutte et al., Journal of Solid State Chemistry, 1987, doi:10.1016/0022-4596(87)90057-0), with the atoms relaxed in r²SCAN", "primitive_cell_Å": ["3.1530 0.0000 0.0000", "-1.5765 2.7306 0.0000", "0.0000 0.0000 12.3230"], "atoms_Å": ["W 0.0000 1.8204 3.0808", "W 1.5765 0.9102 9.2423", "S 0.0000 1.8204 7.6779", "S 1.5765 0.9102 4.6451", "S 1.5765 0.9102 1.5164", "S 0.0000 1.8204 10.8066"], "static_permittivity_in_r2SCAN_xx_yy_zz": [13.4, 13.4, 5.8], "supercells": {"small": {"atoms": 72, "nearest_image_Å": 10.9}, "main": {"atoms": 120, "nearest_image_Å": 12.6, "matrix": [[0, -4, 0], [1, 0, 1], [-5, -3, 0]], "k_point": [0.23, 0.27, 0.25]}, "large": {"atoms": 240, "nearest_image_Å": 17.6}}}, "run_times": ["search of many r²SCAN relaxations, four at a time, in the small cell, 11 runs (72 atoms): 963 to 1,490 s each on 16 vCPUs (AMD EPYC).", "r²SCAN relaxation, in the main cell, 37 runs: 48 to 521 s each on 8 vCPUs (AMD EPYC, Intel Xeon).", "HSE06 band edges, in the primitive cell (6 atoms): 13 s on 32 vCPUs (AMD EPYC).", "r²SCAN band edges, in the primitive cell, 2 runs (6 atoms): 6 to 11 s each on 32 vCPUs (AMD EPYC).", "HSE06 relaxation, in the main cell, 15 runs: 6 to 24 s each on one H100.", "r²SCAN relaxation, in the large cell, 3 runs: 4 to 11 s each on one H100."]}